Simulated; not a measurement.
{"formula": "Ni5Ge", "space_group": "Cmme", "property": "altermagnetism and spin splitting", "method": {"name": "r²SCAN", "program": "dft", "known_error": "Its classing of a given order agreed with a second analysis for all 137 antiferromagnets in our tests, so it is as sure as the calculated order and structure."}, "notes": ["The remaining notes are on the crystal's structure and ground state.", "r²SCAN can give a metal moments that are too large, or that the real one lacks, and can choose the wrong order."], "values": {"is_altermagnet": false, "largest_spin_moment_within_a_sphere_μB": 0.62}, "structure": {"cell": {"a": 5, "b": 6.884, "c": 7.583}, "sites": [["Ni", "4a", 0.25, 0, 0], ["Ni", "4g", 0, 0.25, 0.1728], ["Ni", "4g", 0, 0.25, 0.4992], ["Ni", "8l", 0.25, 0, 0.3366], ["Ge", "4g", 0, 0.25, 0.8337]], "relaxed_in": "r²SCAN", "starting_structure": "a calculated one, made by putting other elements into a structure from the Materials Project or the Crystallography Open Database and relaxing it with the learned potential PET-OMat"}, "ground_state": {"method": "r²SCAN", "program": "dft", "energy_above_hull_meV_per_atom": 41, "magnetic_order": "antiferromagnetic"}, "notes_on_the_results": {"notes": ["In the calculated order, spins are parallel out to 3.53 Å, and opposed in all of the Ni2–Ni2 pairs at 3.62 Å and in none of the Ni2–Ni3 pairs at 4.25 Å. An element's sites are numbered as they come in the structure. The real crystal's pattern can be another.", "It isn't an altermagnet, since a translation takes one spin's atoms to the other's, which makes the two spins' bands the same at every k-point. None of the orders that were searched is one."]}}